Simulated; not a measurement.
{"formula": "CaSn3", "space_group": "Pm-3m", "property": "Seebeck coefficient against doping and temperature", "of": {"carriers": "electrons"}, "method": {"name": "Boltzmann equation at a constant relaxation time, on HSE06's bands with spin–orbit coupling, as our own script fitted them to its levels and r²SCAN's", "program": "The DFT code and BoltzTraP2 26.3.1", "known_error": "In our tests on five undoped semimetals at 300 K, it had the wrong sign in two, and missed the measured coefficients by 8 to 79 μV/K, while it gave another, Fe₂VAl, a false gap of about 1 eV. In later tests with the DFT code on ScAs and WSi₂, whose bands overlap by over 1 eV, it had the right signs, and missed their small coefficients by up to 7 μV/K. Our only test on a doped crystal whose bands overlap by over 0.1 eV in r²SCAN was Cu₃SbSe₄, which is really a semiconductor, and there it missed measured coefficients by up to 370 μV/K."}, "notes": ["Each mass is that of one parabolic band with as many electrons and the same conductivity or Seebeck coefficient. Those are of the electrons alone, and count the undoped crystal's own among them.", "While one sign of carrier conducts, the coefficient depends on how the relaxation time changes with energy, and not on its length. The second set of values has scattering in proportion to the density of states, which in doped crystals missed measurements by more, nearly always falling short, and sometimes had the wrong sign. Among undoped semimetals it had the measured sign in CoSi, NbP, NbAs, TaAs and ScAs, but on r²SCAN's bands not in Fe₂VAl.", "Doping only moves the Fermi level in the static crystal's bands, which is crude at 10²¹ per cm³. Phonon drag and polarons are left out, and whether the crystal can be so doped or so heated isn't calculated.", "The remaining notes are on the crystal's structure and ground state.", "r²SCAN puts grey tin, the reference for Sn, about 0.1 eV per atom too far below white tin, the metal (against the real difference in Mehl et al., arXiv:2010.07168). So a metal's formation energy can be about 0.1 eV too high for each Sn atom, as our fit to measured intermetallics also finds, with a wide scatter. That changes its energy above the hull only where elemental Sn is a competing phase."], "caution": "Some of these results are doubtful; see the notes after them.", "structure": {"cell": {"a": 4.739}, "sites": [["Ca", "1a", 0, 0, 0], ["Sn", "3c", 0, 0.5, 0.5]], "relaxed_in": "r²SCAN", "starting_structure": "a measured one from the Crystallography Open Database"}, "values": {"seebeck_coefficient_microvolt_per_K": null}, "ground_state": {"method": "r²SCAN", "program": "dft", "energy_above_hull_meV_per_atom": 53, "magnetic_order": "none"}, "notes_on_the_results": {"notes": ["The fit to HSE06's levels misses by more than our check allows. The interpolation misses further points by about 37 meV and puts a band edge 52 meV beyond every calculated level, which is more than our check allows. So the figures are only a guide, and aren't counted as this crystal's values.", "The bands are r²SCAN's, corrected by a fit to HSE06's own levels at 96 k-points. Near the edges the fit misses a point that is left out of it by about 245 meV, on average.", "The bands have an overlap of 2.31 eV, against an overlap of 2.44 eV in r²SCAN with spin–orbit coupling. A narrow gap or an overlap can change much with the method, and these results with it.", "Within 0.3 eV of their bottom, the conduction bands have minima at a point near k = (0.18, 0.18, 0.18) (8 valleys), at a point near k = (0.5, 0.11, 0) (12 valleys, 0.22 eV higher) and at a point near k = (0.46, 0, 0) (6 valleys, 0.29 eV higher). Here k is in the reciprocal axes of the conventional cell. Valleys with a barrier of under 15 meV between them count as one.", "BoltzTraP2 interpolated the bands from 672 k-points that symmetry leaves distinct, and misses further points in and around the overlap by about 37 meV.", "If the real crystal has a gap, even HSE06 may leave it too narrow or closed, since the structure was relaxed without one, which can move the bonds that set it.", "The undoped crystal's own electrons and holes change the coefficient by 10 μV/K or more up to 10²¹ per cm³ at 300 K, up to 10²¹ at 600 K and up to 10²¹ at 900 K, and the second set's often at heavier doping and lower temperature too. Those values, of which some even have their sign reversed, hang on the overlap, and on giving electrons and holes the same relaxation time.", "The undoped values hang on the overlap, and the coefficient above all on the assumption that electrons and holes have the same relaxation time.", "The highest power factor is sought among the dopings of 10¹⁷ to 10²¹ per cm³ that give the coefficient the carriers' own sign, and leave the Fermi level within 0.5 eV of the overlap. At 300, 600 and 900 K it is still rising at one of those limits. At 300, 600 and 900 K its coefficient is under 100 μV/K in size, so the carriers' own conduction of heat would leave a poor thermoelectric.", "The remaining notes are on the crystal's structure and ground state.", "Learned potentials relaxed some other structures of this formula and put them higher, and DFT didn't calculate them, so one may still be lower."]}, "run_times": {"this_property": ["r²SCAN+SOC single point with band energies, 4 runs (4 atoms, 500 k-points): from 21 s (bands at 8 k-points) to 27 s (bands at 28 k-points) on 4 vCPUs (AMD EPYC), summing to 92 s.", "r²SCAN+SOC single point with band energies, 6 runs (4 atoms, 500 k-points): from 9 s (bands at 57 k-points) to 23 s (bands at 146 k-points) on 16 vCPUs (AMD EPYC), summing to 87 s.", "Gaussian-process model of a hybrid's correction to the bands, 5 runs: 1 to 2 s each on 4 vCPUs (AMD EPYC), summing to 9 s.", "HSE06+SOC single point with band energies, 4 runs (4 atoms, 54 k-points, light settings): from 3.9 min (bands at 20 k-points) to 4.9 min (bands at 28 k-points) on 16 vCPUs (AMD EPYC), summing to 17 min.", "BoltzTraP2, band interpolation and Boltzmann transport (4 atoms, 9 bands, 672 irreducible k-points): 23 s on 4 vCPUs (AMD EPYC).", "BoltzTraP2, band interpolation and search for valleys (4 atoms, 9 bands, 672 irreducible k-points): 21 s on 4 vCPUs (AMD EPYC).", "Together these used 5.0 vCPU-hours."]}}